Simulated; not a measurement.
{"formula": "NaZn2(SeO3)2(OH)", "space_group": "Pnma", "property": "electric field gradients and quadrupole couplings", "method": {"name": "r²SCAN", "program": "dft", "known_error": "In our tests on 74 crystals, 83 quadrupole couplings of various elements lay typically 10% from the measured ones, and within 25% four times in five, though small ones can be far off."}, "notes": ["The gradients are for atoms at rest. Vzz is the tensor's principal value of largest size. A coupling is the size of eQVzz/h, for the isotope's tabulated quadrupole moment Q (Stone, IAEA, INDC(NDS)-0833, 2021). A site's number counts its element's sites in the structure's order.", "Our tests had no ²H. Where water or a CH₃, NH₃ or NH₄ group turns, a measured coupling is an average, and can be far smaller.", "The remaining notes are on the crystal's structure and ground state.", "The gap in r²SCAN is typically 20 to 30% too narrow, by our tests."], "caution": "Some of these results are doubtful; see the notes after them.", "structure": {"cell": {"a": 13.287, "b": 6.055, "c": 8.333}, "sites": [["Na", "4c", 0.2494, 0.25, 0.1269], ["Zn", "4a", 0, 0, 0], ["Zn", "4c", 0.3877, 0.25, 0.7874], ["H", "4c", 0.3417, 0.25, 0.4707], ["Se", "4c", 0.0269, 0.25, 0.3822], ["Se", "4c", 0.1707, 0.25, 0.774], ["O", "4c", 0.1096, 0.25, 0.9578], ["O", "4c", 0.4013, 0.25, 0.5369], ["O", "4c", 0.4113, 0.25, 0.0314], ["O", "8d", 0.0174, 0.0304, 0.2532], ["O", "8d", 0.245, 0.5417, 0.302]], "relaxed_in": "r²SCAN", "starting_structure": "a measured one from the Crystallography Open Database"}, "values": {"sites": {"Na": {"Vzz_1e21_V_per_m2": 0.47, "asymmetry": 0.85, "Vzz_axis": "at 37° to its shortest bond (to O)", "isotope": "23Na", "quadrupole_coupling_size_MHz": 1.18, "highest_NQR_line_MHz": 0.656}, "Zn1": {"Vzz_1e21_V_per_m2": -5.17, "asymmetry": 0.36, "isotope": "67Zn", "quadrupole_coupling_size_MHz": 15.2, "highest_NQR_line_MHz": 4.46}, "Zn2": {"Vzz_1e21_V_per_m2": -2.63, "asymmetry": 0.55, "isotope": "67Zn", "quadrupole_coupling_size_MHz": 7.77, "highest_NQR_line_MHz": 2.21}, "H": {"Vzz_1e21_V_per_m2": 4.31, "asymmetry": 0.02, "isotope": "2H", "quadrupole_coupling_size_MHz": 0.298, "highest_NQR_line_MHz": 0.225}, "Se1": {"Vzz_1e21_V_per_m2": -35.1, "asymmetry": 0.1}, "Se2": {"Vzz_1e21_V_per_m2": -35.4, "asymmetry": 0.08}, "O1": {"Vzz_1e21_V_per_m2": 13.1, "asymmetry": 0.21, "isotope": "17O", "quadrupole_coupling_size_MHz": 8.12, "highest_NQR_line_MHz": 2.41}, "O2": {"Vzz_1e21_V_per_m2": 11.6, "asymmetry": 0.08, "isotope": "17O", "quadrupole_coupling_size_MHz": 7.17, "highest_NQR_line_MHz": 2.15}, "O3": {"Vzz_1e21_V_per_m2": 13.8, "asymmetry": 0.15, "isotope": "17O", "quadrupole_coupling_size_MHz": 8.56, "highest_NQR_line_MHz": 2.56}, "O4": {"Vzz_1e21_V_per_m2": 14.0, "asymmetry": 0.29, "isotope": "17O", "quadrupole_coupling_size_MHz": 8.64, "highest_NQR_line_MHz": 2.55}, "O5": {"Vzz_1e21_V_per_m2": 13.6, "asymmetry": 0.24, "isotope": "17O", "quadrupole_coupling_size_MHz": 8.4, "highest_NQR_line_MHz": 2.49}}}, "ground_state": {"method": "r²SCAN", "program": "dft", "energy_above_hull_meV_per_atom": 0, "magnetic_order": "none"}, "notes_on_the_results": {"notes": ["Where the asymmetry is near 1, Vzz's sign and axis say little."]}, "run_times": {"this_property": ["r²SCAN single point with electric field gradients (52 atoms, 60 k-points): 29 s on 16 vCPUs (AMD EPYC)."]}}